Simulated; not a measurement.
{"formula": "V2GeC", "space_group": "P6_3/mmc", "property": "the optical frequencies, with the atoms that move in each", "method": {"name": "lattice dynamics at Γ, starting from the crystal as relaxed in optB88-vdW", "program": "VASP 6.6.1", "run_in": "optB88-vdW", "as_run": ["VASP calculated the vibrations at Γ from displacements in optB88-vdW, for the relaxed crystal."], "in_general": "The harmonic frequencies at the zone centre of the primitive cell are calculated in the ground state's own method and magnetic order, for a metal or an insulator. They leave out the longitudinal shift, anharmonicity and the rest of the zone, so they can't show that a crystal is stable. Against 15 or more crystals' measurements, r²SCAN's and HSE06's highest frequency was typically 2 or 3% off, more if soft. Our DFT code gives the force constants, or VASP the forces on displaced atoms, from which our own scripts take them. The scripts impose the crystal's symmetry and the acoustic sum rule, and find the modes."}, "notes": ["VASP calculated the vibrations at Γ from displacements in optB88-vdW, for the relaxed crystal."], "values": {"lowest_optical_vibration_at_Γ_in_cm⁻¹": 114, "highest_vibration_at_Γ_without_the_longitudinal_shift_in_cm⁻¹": 664}, "structure": {"cell": {"a": 3.017, "c": 12.105}, "sites": [["V", "4f", "1/3", "2/3", 0.5881], ["Ge", "2c", "1/3", "2/3", 0.25], ["C", "2a", 0, 0, 0]], "relaxed_in": "optB88-vdW", "starting_structure": "a calculated one from the Materials Project"}, "notes_on_the_results": {"notes": ["Optical vibrations at Γ in cm⁻¹, each with the element that has the largest share of its kinetic energy: 114 (×2, 97% Ge), 116 (×2, 90% V), 153 (×2, 61% Ge), 157 (91% V), 191 (89% Ge), 253 (×2, 97% V), 255 (×2, 100% V), 278 (61% Ge), 306 (100% V), 342 (89% V), 618 (91% C), 618 (90% C), 661 (×2, 90% C), 664 (×2, 90% C).", "Each element's frequency in cm⁻¹, if one of its atoms moved in every primitive cell, all in step, with the other atoms held, as a root mean square over sites and directions: V 256, Ge 159 and C 617. That leaves out the forces between an atom and its own copies, the nearest 3.0 Å away, so an atom that moved alone could be far faster. The root mean square of all the frequencies at Γ, with the three acoustic ones as zero, is 367 cm⁻¹."]}, "run_times": {"this_calculation": ["VASP, optB88-vdW forces in one displaced cell for Γ phonons, 5 runs (8 atoms, 1,024 k-points): 3.0 to 10 min each on 16 vCPUs (AMD EPYC), summing to 28 min."]}}